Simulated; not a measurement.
{"formula": "SrLaAgS3", "space_group": "C2/m", "property": "spin–orbit splittings at the band edges", "method": {"name": "r²SCAN with spin–orbit coupling", "program": "dft", "known_error": "In our tests on 11 semiconductors with no atom heavier than tellurium, r²SCAN's split-off energies were typically 5% under the measured ones (in Carrier and Wei, arXiv:cond-mat/0403409), while its gaps are usually too narrow, and its spin splittings have had only one test against measurement (Sakano et al., arXiv:1205.3005)."}, "notes": ["The bands, and so the gap, were made self-consistent with spin–orbit coupling, with no atom moved.", "The crystal has an inversion, which with time reversal keeps every level twofold, so no band's spins are split.", "Coordinates of k are in the reciprocal axes of the conventional cell.", "The remaining notes are on the crystal's structure and ground state.", "r²SCAN+rVV10 puts Cu's and Ag's filled d levels too high, so such a compound's gap is typically 0.6 to 1.1 eV too narrow, and can close."], "structure": {"cell": {"a": 17.888, "b": 4.085, "c": 8.396, "beta": 104.45}, "sites": [["Ag", "4i", 0.0204, 0, 0.7096], ["Sr", "4i", 0.3707, 0, 0.9302], ["La", "4i", 0.3358, 0, 0.407], ["S", "2a", 0, 0, 0], ["S", "2d", 0, 0.5, 0.5], ["S", "4i", 0.1703, 0, 0.3518], ["S", "4i", 0.177, 0, 0.8358]], "relaxed_in": "r²SCAN+rVV10", "starting_structure": "a calculated one, made by putting other elements into a structure from the Materials Project or the Crystallography Open Database and relaxing it with the learned potential PET-OMat"}, "values": {"r²SCAN_gap_without_the_coupling_eV": 1.32, "r²SCAN_gap_with_the_coupling_eV": 1.31, "valence_top_at": "Γ", "conduction_bottom_at": "zone-boundary point k = (1, 0, 0)", "valence_spin_splitting_meV": 0, "valence_spin_splitting_coefficient_α_eV_Å": 0, "conduction_spin_splitting_meV": 0, "conduction_spin_splitting_coefficient_α_eV_Å": 0}, "ground_state": {"method": "r²SCAN+rVV10", "program": "dft", "energy_above_hull_meV_per_atom": 49, "magnetic_order": "none"}, "notes_on_the_results": {"notes": ["Without the coupling, neither edge is a threefold level that lies clear of the other bands, so no split-off energy is given."]}, "run_times": {"this_property": ["r²SCAN single point, 2 runs (12 atoms): 10 s (36 k-points) and 18 s (135 k-points) on 4 vCPUs (AMD EPYC).", "r²SCAN single point with band energies (12 atoms, 36 k-points, bands at 86 k-points): 11 s on 16 vCPUs (AMD EPYC).", "r²SCAN single point with band energies (12 atoms, 36 k-points, bands at 10 k-points): 13 s on 4 vCPUs (AMD EPYC).", "r²SCAN+SOC single point with band energies (12 atoms, 36 k-points, with a search for the band edges over many further k-points): 15 s on 16 vCPUs (AMD EPYC).", "Together these used 9.7 vCPU-minutes."]}}